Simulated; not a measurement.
{"formula": "Ag2CuAsSe4", "space_group": "I-4", "property": "orbital make-up of the electronic states", "method": {"name": "r²SCAN+rVV10, with Löwdin's projections of the states", "program": "our DFT code", "known_error": "In our tests on 61 crystals, our DFT code and VASP agreed within 0.05 eV on a centre and 1 point on a share nine times in ten, but another choice of orbitals often changes a share by 10 to 60% of itself, and typically moves a centre by 0.1 eV, or by 0.3 for an early metal's d and 0.7 for a metal's p."}, "notes": ["Our DFT code projects the states on free atoms' orbitals, made orthogonal by Löwdin's method, and our own script averages over energy, so counts and shares are approximate.", "A shell's centre is the mean energy of the middle 80% of its filled states, over all its element's atoms, and its marks are the means around their 10% and 90% points. Its count includes its share of the bonds, so a formally empty shell has one too.", "Energies are from the Fermi level, and states are counted down to −12 eV, or −17 for As 4s, As 4p and Se 4p. A shell may have gaps between its marks, so its centre is a mean and needn't be a level. Weight in a distant band can pull a mark far out, and the centre too.", "Densities of states are of both spins, and are converged to about 5%, except beside narrow peaks and in dips. Those at the Fermi level are averaged over about 0.1 eV, so beside a steep edge they take in its tail.", "The rest of the states lies in shells that aren't named, such as most elements' outer s, or in no orbital, as between the atoms. Most metals' empty p shells aren't projected on, so their neighbours' counts and shares take in part of that weight.", "These states are calculated without spin–orbit coupling, which would split Se 4p.", "The remaining notes are on the crystal's structure and ground state.", "r²SCAN+rVV10 puts Cu's and Ag's filled d levels too high, so such a compound's gap is typically 0.6 to 1.1 eV too narrow, and can close."], "structure": {"cell": {"a": 5.952, "c": 10.804}, "sites": [["Ag", "2a", 0, 0, 0], ["Ag", "2c", 0, 0.5, 0.25], ["Cu", "2b", 0, 0, 0.5], ["As", "2d", 0, 0.5, 0.75], ["Se", "8g", 0.2141, 0.2526, 0.6219]], "relaxed_in": "r²SCAN+rVV10", "starting_structure": "a calculated one from the Alexandria database"}, "values": {"filled_shells": {"Ag 4d": {"electrons_per_atom": 9.8, "centre_eV": -3.84, "lower_mark_eV": -4.9, "upper_mark_eV": -2.1}, "Cu 3d": {"electrons_per_atom": 9.7, "centre_eV": -2.3, "lower_mark_eV": -3.9, "upper_mark_eV": -1.0}, "As 4s": {"electrons_per_atom": 1.6, "centre_eV": -12.76, "lower_mark_eV": -15.6, "upper_mark_eV": -7.6}, "As 4p": {"electrons_per_atom": 2.8, "centre_eV": null, "lower_mark_eV": null, "upper_mark_eV": -2.4}, "Se 4p": {"electrons_per_atom": 4.6, "centre_eV": -3.52, "lower_mark_eV": -6.0, "upper_mark_eV": -0.8}}, "states_at_the_fermi_level_per_eV_per_atom": 0.01, "mean_states_per_eV_per_atom_in_ranges_from_the_fermi_level": {"−1.5 to 0 eV": 0.62, "−0.3 to 0 eV": 0.13, "0 to 0.3 eV": 0.025, "0 to 1.5 eV": 0.17}, "shares_at_the_fermi_level_percent": {"Se 4p": 63, "Cu 3d": 19, "Ag 4d": 12, "As 4s": 1, "As 4p": 1, "the rest": 4}, "states_at_the_fermi_level_per_eV_per_atom_of_its_element": {"Ag 4d": 0.005, "Cu 3d": 0.015, "As 4s": 0.001, "As 4p": 0.0, "Se 4p": 0.012}}, "ground_state": {"method": "r²SCAN+rVV10", "program": "our DFT code", "energy_above_hull_meV_per_atom": 34, "magnetic_order": "none"}, "notes_on_the_results": {"notes": ["Part of As 4p lies far down, among the s bands, which pull its lower mark down to −13.8 eV, and can pull its centre too, which comes out at −6.19 eV, so neither is given as a value.", "Within 1.5 eV of the Fermi level the density of states, per eV and atom and averaged over about 0.1 eV, is highest (0.95) at −0.50 eV. Unaveraged, it is under 0.002, as in a gap or a very light band, from about +1.02 to +1.63 eV."]}, "run_times": {"this_property": ["Our DFT code, r²SCAN+rVV10 single point with density of states (8 atoms, 6×6×6 k-mesh, 13×13×13 k-mesh for the density of states): 34 s on 16 vCPUs (AMD EPYC)."]}}